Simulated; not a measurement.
{"formula": "SrBiVO5", "space_group": "P-1", "property": "spin–orbit splittings at the band edges", "method": {"name": "r²SCAN with spin–orbit coupling", "program": "dft", "known_error": "In our tests on 11 semiconductors with no atom heavier than tellurium, r²SCAN's split-off energies were typically 5% under the measured ones (in Carrier and Wei, arXiv:cond-mat/0403409), while its gaps are usually too narrow, and its spin splittings have had only one test against measurement (Sakano et al., arXiv:1205.3005)."}, "notes": ["The bands, and so the gap, were made self-consistent with spin–orbit coupling, with no atom moved.", "The crystal has an inversion, which with time reversal keeps every level twofold, so no band's spins are split.", "Coordinates of k are in the reciprocal axes of the conventional cell."], "structure": {"cell": {"a": 5.826, "b": 7.067, "c": 7.164, "alpha": 105.28, "beta": 111.26, "gamma": 99.52}, "sites": [["Sr", "2i", 0.1853, 0.1131, 0.326], ["Bi", "2i", 0.4112, 0.7475, 0.9697], ["V", "2i", 0.1801, 0.6568, 0.3711], ["O", "2i", 0.0464, 0.4059, 0.2026], ["O", "2i", 0.0482, 0.2255, 0.6301], ["O", "2i", 0.2596, 0.9976, 0.9698], ["O", "2i", 0.3714, 0.6718, 0.6255], ["O", "2i", 0.3863, 0.8029, 0.3047]], "relaxed_in": "r²SCAN", "starting_structure": "a calculated one from the Open Quantum Materials Database"}, "values": {"r²SCAN_gap_without_the_coupling_eV": 3.17, "r²SCAN_gap_with_the_coupling_eV": 3.08, "valence_top_at": "zone-boundary point k = (0.5, 0, 0)", "conduction_bottom_at": "near k = (−0.31, 0.15, 0.31)", "valence_spin_splitting_meV": 0, "valence_spin_splitting_coefficient_α_eV_Å": 0, "conduction_spin_splitting_meV": 0, "conduction_spin_splitting_coefficient_α_eV_Å": 0}, "ground_state": {"method": "r²SCAN", "program": "dft", "energy_above_hull_meV_per_atom": 0, "magnetic_order": "none"}, "notes_on_the_results": {"notes": ["Without the coupling, neither edge is a threefold level that lies clear of the other bands, so no split-off energy is given.", "The remaining notes are on the crystal's structure and ground state.", "Without spin–orbit coupling, a wide gap in r²SCAN of an oxide of Bi is typically within about 10% of the measured edge of absorption."]}, "run_times": {"this_property": ["r²SCAN+SOC single point with band energies (16 atoms, 36 k-points, with a search for the band edges over many further k-points): 18 s on 16 vCPUs (AMD EPYC)."]}}